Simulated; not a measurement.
{"formula": "MoNi2", "space_group": "Immm", "property": "orbital make-up of the electronic states", "method": {"name": "r²SCAN, with Löwdin's projections of the states", "program": "our DFT code", "known_error": "In our tests on 61 crystals, our DFT code and VASP agreed within 0.05 eV on a centre and 1 point on a share nine times in ten, but another choice of orbitals often changes a share by 10 to 60% of itself, and typically moves a centre by 0.1 eV, or by 0.3 for an early metal's d and 0.7 for a metal's p."}, "notes": ["Our DFT code projects the states on free atoms' orbitals, made orthogonal by Löwdin's method, and our own script averages over energy, so counts and shares are approximate.", "A shell's centre is the mean energy of the middle 80% of its filled states, over all its element's atoms, and its marks are the means around their 10% and 90% points. Its count includes its share of the bonds, so a formally empty shell has one too.", "Energies are from the Fermi level, and states are counted down to −12 eV, or −17 for Mo 4d. A shell may have gaps between its marks, so its centre is a mean and needn't be a level. Weight in a distant band can pull a mark far out, and the centre too.", "Densities of states are of both spins, and are converged to about 5%, except beside narrow peaks and in dips. Those at the Fermi level are averaged over about 0.1 eV, so beside a steep edge they take in its tail.", "The rest of the states lies in shells that aren't named, such as most elements' outer s, or in no orbital, as between the atoms. Most metals' empty p shells aren't projected on, so their neighbours' counts and shares take in part of that weight."], "values": {"filled_shells": {"Mo 4d": {"electrons_per_atom": 5.4, "centre_eV": -3.23, "lower_mark_eV": -5.3, "upper_mark_eV": -0.8}, "Ni 3d": {"electrons_per_atom": 8.8, "centre_eV": -2.28, "lower_mark_eV": -4.1, "upper_mark_eV": -0.9}}, "states_at_the_fermi_level_per_eV_per_atom": 0.69, "mean_states_per_eV_per_atom_in_ranges_from_the_fermi_level": {"−1.5 to 0 eV": 1.39, "−0.3 to 0 eV": 0.74, "0 to 0.3 eV": 0.6, "0 to 1.5 eV": 0.85}, "shares_at_the_fermi_level_percent": {"Ni 3d": 52, "Mo 4d": 39, "the rest": 9}, "states_at_the_fermi_level_per_eV_per_atom_of_its_element": {"Mo 4d": 0.8, "Ni 3d": 0.53}}, "structure": {"cell": {"a": 2.597, "b": 3.635, "c": 7.64}, "sites": [["Mo", "2a", 0, 0, 0], ["Ni", "4i", 0, 0, 0.3305]], "relaxed_in": "r²SCAN", "starting_structure": "a calculated one from the Materials Project"}, "ground_state": {"method": "r²SCAN", "program": "our DFT code", "energy_above_hull_meV_per_atom": 6, "magnetic_order": "none"}, "notes_on_the_results": {"notes": ["Within 1.5 eV of the Fermi level the density of states, per eV and atom and averaged over about 0.1 eV, is highest (2.32) at −1.20 eV. Within 1.5 eV of the Fermi level it is lowest (0.40) at +0.55 eV."]}, "run_times": {"this_property": ["Our DFT code, r²SCAN single point with density of states (3 atoms, 14×14×14 k-mesh, 27×27×27 k-mesh for the density of states): 12 s on 16 vCPUs (AMD EPYC)."]}}